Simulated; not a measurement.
{"formula": "C18H16BrN", "space_group": "P-1", "property": "spin–orbit splittings at the band edges", "method": {"name": "r²SCAN with spin–orbit coupling", "program": "dft", "known_error": "In our tests on 11 semiconductors with no atom heavier than tellurium, r²SCAN's split-off energies were typically 5% under the measured ones (in Carrier and Wei, arXiv:cond-mat/0403409), while its gaps are usually too narrow, and its spin splittings have had only one test against measurement (Sakano et al., arXiv:1205.3005)."}, "notes": ["The bands, and so the gap, were made self-consistent with spin–orbit coupling, with no atom moved.", "The crystal has an inversion, which with time reversal keeps every level twofold, so no band's spins are split.", "Coordinates of k are in the reciprocal axes of the conventional cell.", "The remaining notes are on the crystal's structure and ground state.", "In a crystal of molecules, the gap in r²SCAN+rVV10 was typically 35 to 45% narrower than by G₀W₀ in our tests."], "structure": {"cell": {"a": 9.139, "b": 9.524, "c": 9.695, "alpha": 101.68, "beta": 108.52, "gamma": 114.61}, "sites": [["C", "2i", 0.0068, 0.11, 0.2894], ["C", "2i", 0.0128, 0.7253, 0.1851], ["C", "2i", 0.0409, 0.3096, 0.969], ["C", "2i", 0.0539, 0.9972, 0.334], ["C", "2i", 0.0746, 0.1908, 0.7513], ["C", "2i", 0.1304, 0.2829, 0.3733], ["C", "2i", 0.1731, 0.2568, 0.033], ["C", "2i", 0.2233, 0.0599, 0.4563], ["C", "2i", 0.236, 0.2373, 0.9046], ["C", "2i", 0.2443, 0.6338, 0.7413], ["C", "2i", 0.2762, 0.7151, 0.6404], ["C", "2i", 0.2992, 0.3445, 0.4943], ["C", "2i", 0.3034, 0.1149, 0.8945], ["C", "2i", 0.3444, 0.2309, 0.5334], ["C", "2i", 0.3793, 0.6936, 0.8928], ["C", "2i", 0.4195, 0.0854, 0.1562], ["C", "2i", 0.4445, 0.8556, 0.6926], ["C", "2i", 0.4507, 0.1659, 0.0546], ["H", "2i", 0.0101, 0.6377, 0.9615], ["H", "2i", 0.1147, 0.7076, 0.2601], ["H", "2i", 0.0945, 0.3705, 0.3399], ["H", "2i", 0.1045, 0.1371, 0.0444], ["H", "2i", 0.1191, 0.24, 0.6699], ["H", "2i", 0.1144, 0.5229, 0.7023], ["H", "2i", 0.1912, 0.8593, 0.8391], ["H", "2i", 0.1706, 0.6692, 0.5223], ["H", "2i", 0.26, 0.9732, 0.4904], ["H", "2i", 0.2843, 0.3452, 0.1492], ["H", "2i", 0.2879, -0.0226, 0.1184], ["H", "2i", 0.3476, 0.3601, 0.9298], ["H", "2i", 0.3621, 0.1252, 0.8114], ["H", "2i", 0.3526, 0.6299, 0.9708], ["H", "2i", 0.3924, 0.4784, 0.5565], ["H", "2i", 0.4726, 0.9194, 0.6152], ["N", "2i", 0.1537, 0.9455, 0.8392], ["Br", "2i", 0.4211, 0.6895, 0.3062]], "relaxed_in": "r²SCAN+rVV10", "starting_structure": "a measured one from the Crystallography Open Database"}, "values": {"r²SCAN_gap_without_the_coupling_eV": 3.15, "r²SCAN_gap_with_the_coupling_eV": 3.15, "valence_top_at": "zone-boundary point k = (0.5, −0.5, 0)", "conduction_bottom_at": "zone-boundary point k = (0.5, 0, 0)", "valence_spin_splitting_meV": 0, "valence_spin_splitting_coefficient_α_eV_Å": 0, "conduction_spin_splitting_meV": 0, "conduction_spin_splitting_coefficient_α_eV_Å": 0}, "ground_state": {"method": "r²SCAN+rVV10", "program": "dft", "energy_above_hull_meV_per_atom": 207, "magnetic_order": "none"}, "notes_on_the_results": {"notes": ["Without the coupling, neither edge is a threefold level that lies clear of the other bands, so no split-off energy is given.", "The remaining notes are on the crystal's structure and ground state.", "Its volume ends 7% smaller than in the measured structure from which it began. The calculation leaves out thermal and zero-point expansion."]}, "run_times": {"this_property": ["r²SCAN single point, 2 runs (72 atoms): 14 s (18 k-points) and 57 s (4×4×4 k-mesh) on 16 vCPUs (Intel Xeon).", "r²SCAN single point with band energies, 2 runs (72 atoms, 18 k-points): 18 s (bands at 14 k-points) and 42 s (bands at 80 k-points) on 16 vCPUs (Intel Xeon).", "r²SCAN+SOC single point with band energies (72 atoms, 18 k-points, with a search for the band edges over many further k-points): 34 s on 16 vCPUs (Intel Xeon).", "Together these used 44 vCPU-minutes."]}}